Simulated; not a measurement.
{"formula": "HfO2", "space_group": "P2_1/c", "property": "core-level shift in X-ray photoemission", "of": {"line": "O 1s", "reference": "IrO₂, in space group 136"}, "method": {"name": "r²SCAN without spin–orbit coupling, with a core electron taken out of one atom in a supercell of 48 atoms, and the valence electrons relaxed (ΔSCF). Our own script subtracts the reference crystal's result", "program": "VASP 6.6.1, with our DFT code and pydefect 0.10.1 for a charged supercell's images", "known_error": "In our tests on 16 lines of oxides with a gap, 11 shifts were 0.4 to 1.5 eV above the measured ones, by 1.1 on average, and the others, which were Ti's and those of the narrow-gap Bi₂O₂Se, were up to 0.8 below them."}, "notes": ["The hole leaves the supercell charged. The screening part includes a correction of +0.56 eV for its periodic images, with the electrons' permittivity of 4.3 to 4.7 that our DFT code gives in r²SCAN.", "Counted from the valence band's top, as the known error's measurements of such crystals are too, a shift tells as much of that top as of the atom's charge. Counted from the Fermi level, as most spectra are, the line would lie higher by up to that top's real distance from the conduction band. The top is r²SCAN's, whose error differs between kinds of state, so a small shift between two crystals with unlike tops may be the functional's.", "The sites of O are numbered as the structure lists them, and a value without a site is the mean over its atoms.", "A positive shift is a higher binding energy than the reference's. The initial-state part is from the level's depth in the ground state, and the screening part is positive where the hole is screened less well than in the reference. Satellites, vibrations and surfaces are left out.", "The level's depth is from the crystal's own cell, and the screening part from two runs of the supercell with the same settings, with the hole and without. There the hole's atom is a species of its own, and the others may have softer PAW files.", "The reference was calculated at its measured structure.", "The remaining notes are on the crystal's structure and ground state.", "The gap in r²SCAN is typically 20 to 30% too narrow, by our tests."], "structure": {"cell": {"a": 5.115, "b": 5.181, "c": 5.296, "beta": 99.48}, "sites": [["Hf", "4e", 0.2238, 0.0419, 0.2918], ["O", "4e", 0.0519, 0.7424, 0.5216], ["O", "4e", 0.4302, 0.1667, 0.6556]], "relaxed_in": "r²SCAN", "starting_structure": "a measured one from the Crystallography Open Database"}, "values": {"binding_energy_from_the_valence_band_top_eV": 528.14, "binding_energy_shift_eV": -1.86, "initial_state_part_eV": -3.56, "screening_part_eV": 1.7, "binding_energy_from_the_valence_band_top_by_site_eV": {"O1": 528.39, "O2": 527.89}, "binding_energy_shift_by_site_eV": {"O1": -1.61, "O2": -2.11}, "initial_state_part_by_site_eV": {"O1": -3.31, "O2": -3.8}, "screening_part_by_site_eV": {"O1": 1.7, "O2": 1.69}, "counted_from": "the valence band's top", "reference_counted_from": "the Fermi level"}, "ground_state": {"method": "r²SCAN", "program": "our DFT code", "energy_above_hull_meV_per_atom": 0, "magnetic_order": "none"}, "run_times": {"this_property": ["Our DFT code, r²SCAN DFPT permittivity and Born charges with their ground state (12 atoms, 72 k-points, further k-points of its own for the field's response): 16 s on 4 vCPUs (AMD EPYC 9R45).", "pydefect, image-charge correction: 2 s on 4 vCPUs (AMD EPYC).", "Its runs, timed or not, include those on its reference."]}}